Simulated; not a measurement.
{"formula": "YbAg2Se2", "space_group": "P-3m1", "property": "plasma frequency and Fermi velocity", "method": {"name": "r²SCAN", "program": "The DFT code and BoltzTraP2 26.3.1", "known_error": "In our tests on 28 metals, its plasma frequencies missed the measured ones by 13% in the median and were mostly too high, most of all in the magnets Fe and FeSn, at 1.7 and 2.6 times the measured."}, "notes": ["BoltzTraP2 interpolated the bands from 558 irreducible k-points. The sums over the Fermi surface are at 300 K, without spin–orbit coupling. The plasma frequency is Drude's, unscreened. All electrons are taken to have one mean free path λ, which isn't calculated. Correlations that make electrons heavier are left out.", "The remaining notes are on the crystal's structure and ground state.", "r²SCAN binds trivalent Yb too weakly, by about 0.6 eV for each Yb atom beyond its usual error, and divalent YbCl₂ by 0.4, in our tests against measurement."], "caution": "Some of these results are doubtful; see the notes after them.", "values": {"plasma_frequency_eV": 0.59, "rms_fermi_velocity_1e5_m_per_s": 1.11, "resistivity_times_mean_free_path_1e-16_ohm_m2": 229, "lowest_plasma_frequency_eV": 0.51, "highest_plasma_frequency_eV": 0.73, "resistivity_times_mean_free_path_along_best_axis_1e-16_ohm_m2": 165, "resistivity_times_mean_free_path_along_worst_axis_1e-16_ohm_m2": 286}, "structure": {"cell": {"a": 4.313, "c": 7.106}, "sites": [["Ag", "2d", "1/3", "2/3", 0.3887], ["Yb", "1a", 0, 0, 0], ["Se", "2d", "1/3", "2/3", 0.7789]], "relaxed_in": "r²SCAN", "starting_structure": "a calculated one from the Open Quantum Materials Database"}, "ground_state": {"method": "r²SCAN", "program": "dft", "energy_above_hull_meV_per_atom": 50, "magnetic_order": "none"}, "notes_on_the_results": {"notes": ["The plasma frequency is 0.51 eV in the ab plane and 0.73 along c, with a root mean square of 0.59. On their own k-mesh, these sums have 0.25 states per eV and atom at the Fermi level.", "The resistivity times λ is 286 × 10⁻¹⁶ Ω m² in the ab plane and 165 along c, with a harmonic mean of 229.", "r²SCAN puts ytterbium's filled 4f states too high, so the real crystal may be a semiconductor, with no Fermi surface.", "The remaining notes are on the crystal's structure and ground state.", "r²SCAN puts ytterbium's filled 4f states too high, which often closes a gap. In that functional the crystal's electrons nearly fill whole bands, so the real one may well be a semiconductor.", "Spin–orbit coupling takes the ground state's density of states at the Fermi level from 0.30 to 1.74 per eV per atom. So large a change may come from a sharp peak, and is then unreliable."]}, "run_times": {"this_property": ["r²SCAN single point with band energies, 4 runs (5 atoms, 450 k-points): from 7 s (bands at 94 k-points) to 13 s (bands at 320 k-points) on 4 vCPUs (AMD EPYC), summing to 42 s.", "r²SCAN single point with band energies (5 atoms, 450 k-points, bands at 558 k-points): 7 s on 16 vCPUs (Intel Xeon).", "BoltzTraP2, band interpolation and Boltzmann transport, 3 runs (5 atoms, 8 bands): from 7 s (94 irreducible k-points) to 7 s (558 irreducible k-points) on 4 vCPUs (Intel Xeon), summing to 21 s.", "Together these used 6.1 vCPU-minutes."]}}